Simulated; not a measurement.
{"step": "Ti(N(CH3)2)2Cl2* → Ti(CH3NCH2)(N(CH3)2)Cl2* + H*", "covered_by": "Ti*, 26 in the cell, or 19.0 a nm²", "face": "γ-TiAl(110)", "about": "Part of a network of reactions for the thermal atomic layer deposition of TiAl on itself. The slab was cut from the crystal at rev-vdW-DF2's lattice (a = 2.808, c = 4.064 Å), and is 8.4 Å thick, with its lowest 57% of atoms held and Al outermost. Its indices are those of the usual four-atom cell, whose a is √2 times that one. In rev-vdW-DF2 it had the lowest surface energy, by only 1 to 3%, of 8 endings of 5 low-index faces that aren't polar, each in its smallest cell, at chemical potentials midway between those of the film's equilibria with its two neighbouring solids. In rev-vdW-DF2's tests of this slab with Cl, CO and an adatom, a finer k-mesh than the energies' moved an energy of adsorption by up to 0.02 eV (1.3%), a wider cell (where the site was the same) by 0.02 eV (1.4%), and more held layers by 0.09 eV (6.0%), where the percentages are of those energies' mean size. The film is taken to be this form of the crystal, though it may grow in another, or be amorphous. The clean slab has no moment in rev-vdW-DF2, but r²SCAN+rVV10 has a magnetic state that is 5 meV an atom lower, which isn't used.", "method": "Plane-wave PAW DFT in our DFT code. rev-vdW-DF2 made the structures and vibrations, from starts that learned potentials proposed, and r²SCAN+rVV10, optB88-vdW and RPBE are single points on those structures. optB88-vdW is close kin to rev-vdW-DF2, so their agreement shows little. RPBE has no dispersion, so it binds large fragments too weakly, to the slab and to each other. A star marks what is adsorbed. Energies are electronic, with no zero-point energy unless they say so. PET-MAD ran with D3 dispersion. The slab is Al48Ti36, with its lowest 48 atoms held, in a cell of 1.37 nm² by 30 Å, with a dipole correction. Its k-mesh is 2×2 shifted for structures and 3×3 for energies, which are extrapolated from a Gaussian smearing of 0.2 eV. Each energy had a search for lower electronic states. rev-vdW-DF2's also tested for a magnet, and the other methods have spin only where it found one. In a bond or a structure the slab's atoms are marked (s) and the layer's (l), and z is from the slab's highest atom under the layer alone. Atoms count as bonded within 1.22 times the sum of their covalent radii plus 0.1 Å, and hollows of different stacking aren't told apart. Wavenumbers are with the slab held still, so by the reduced mass the stretch of a bond to one of its atoms is too low, by up to about half where that atom is much the lighter. The layer is held still too, so the stretch of a heavy atom's bond to one of its light atoms can be several times too low. The layer serves as the surface. Its atoms stay near their places in the lowest arrangement found in which all touch the slab, and none of the slab's moves by over about 1.8 Å. Each energy is taken against that layer alone. Whatever the equation names is added to the whole layer. Whether such a layer would form, or last at a process's temperature, isn't tested here. Each reactant and product is at its lowest found, in a cell of its own with the whole layer.", "the_layer_alone_in_rev-vdW-DF2": {"copies_by_their_bonds": {"Ti to 4 Al and 1 Ti": 12, "Ti to 1 Al": 10, "Ti to 2 Al": 4}, "contacts_of_bonding_length_between_copies": {"Ti–Ti": 82}}, "search": "The learned potential PET-MAD began 18 scans and 40 guesses with the bonds half made, and refined the lowest. DFT tried 2 of its lowest paths, and a lower one may exist. Moves between sites are taken to be faster than the step.", "known_errors": ["Against 15 barriers of small molecules on Ru, Rh, Ir and NiAl, derived from measurements (three are those of functionals that match molecular beams, one of them RPBE), the mean absolute error was 0.41 eV (46% of the mean size) in rev-vdW-DF2, 0.50 (55%) in r²SCAN+rVV10, 0.35 (39%) in optB88-vdW and 0.16 (18%) in RPBE. On average rev-vdW-DF2 put the 7 from the gas 0.56 eV (77%) too low, the 5 splittings on the surface 0.29 eV (31%) too low and the 3 recombinations 0.28 eV (22%) too high. In rev-vdW-DF2, 29 differences between them of over 0.2 eV (0.87 on average) were 58% off, and 86% had the right sign. So rev-vdW-DF2 missed our pass mark (0.2 eV and 25%, with differences under 50% off and 85% right in sign). RPBE met it. Trends between faces are barely tested. No measured case had a halogen, a precursor or a large ligand, or was on Mo or a silicide.", "In all 26 whole reactions that were checked against tabulated enthalpies (of metal halides, carbonyls and RuO₄), all four methods put the way from the gaseous precursor to the film too far uphill, by a mean 1.6 to 1.9 eV a molecule (47% to 57% of the mean size). Their spread doesn't show this error, and how it's shared among the steps is unknown.", "That check is of clean faces. Among spectators only two values were checked, water's binding among O on Ru and CO's barrier to burning among O on Rh (with 0.44 of a layer, against the measured 0.5), and the mean absolute error was 0.18 eV (20% of the mean size) in rev-vdW-DF2, 0.33 (37%) in r²SCAN+rVV10, 0.18 (21%) in optB88-vdW and 0.27 (30%) in RPBE. These are too few for a pass.", "A lower arrangement may exist. A fragment that is no step's reactant has seldom had such a start.", "Of 161 random states and tops on covered faces, a search twice as long from another seed found one lower by over 0.1 eV for 29 (18%), by 1.12 eV at most, and only a higher one for 25. It found one for 1 of the 2 that had none.", "In 14 random cases with no spin in the narrower cells, VASP's r²SCAN+rVV10 gave the saddles' heights over their two ends within 0.008 eV of this program's on average (1.0% of their mean size), and 0.04 eV at worst."], "outcome": "The top is a saddle that was converged on DFT's forces, with a negative curvature along its mode. DFT relaxations from its two sides gave the structures before and after it. Those could stop at 0.05 eV/Å, so either may be a shelf and no true minimum.", "top_above_the_reactants_eV": {"covered": {"rev-vdW-DF2": 0.48, "r²SCAN+rVV10": 0.48, "optB88-vdW": 0.53, "RPBE": 0.55, "range": "0.07 eV, 14% of their mean size (0.05 eV without RPBE)"}, "clean": {"rev-vdW-DF2": 1.35, "r²SCAN+rVV10": 1.41, "optB88-vdW": 1.42, "RPBE": 1.48}}, "top_above_the_free_molecule_eV": {"covered": {"r²SCAN+rVV10": -6.57, "optB88-vdW": -5.8, "RPBE": -3.21, "signs": "agree"}, "clean": {"rev-vdW-DF2": -0.97, "r²SCAN+rVV10": -1.1, "optB88-vdW": -0.99, "RPBE": 1.05}}, "rise_of_the_top_from_the_clean_face_eV": {"r²SCAN+rVV10": -5.47, "optB88-vdW": -4.81, "RPBE": -4.26, "signs": "agree"}, "rates": {"about": "By transition-state theory, at kT/h over the highest in free energy of the top and the two sides, with no tunnelling, diffusion or count of equivalent paths. Where two fragments meet, a constant is per site, and is to be multiplied by both coverages. The adsorbate's atoms vibrate harmonically on a rigid slab, with imaginary modes and those under 50 cm⁻¹ raised to that, which understates the entropy of what is loosely bound. They leave out the layer's own vibrations and the entropy of its arrangements. The products apart have no energy here, so no rise to them is counted.", "°C": [200, 300, 400], "forward": {"rev-vdW-DF2_zero_point_change_to_the_top_eV": -0.13, "rev-vdW-DF2_prefactor_over_the_top_at_300_°C_per_s": "1.2e+12", "log10_rate_constant_per_s": {"rev-vdW-DF2": [8.4, 9.1, 9.5], "r²SCAN+rVV10": [8.4, 9.1, 9.6], "optB88-vdW": [7.9, 8.6, 9.2], "RPBE": [7.6, 8.4, 9.0], "range": [0.8, 0.7, 0.6], "range_without_RPBE": [0.5, 0.5, 0.4]}}}, "in_rev-vdW-DF2": {"apart": {"Ti(N(CH3)2)2Cl2*": "Ti to 6 Ti; C to 1 Ti (×4); H to 1 Ti (×4); N to 2 Ti (×2); Cl to 1 Ti (×2)", "H*": "H to 3 Ti"}, "along_the_path": {"before": {"eV_against_the_top_on_the_structures_mesh": -0.49, "parting_C7–H10_Å": 1.13, "bonded": "Ti to 6 Ti; C to 1 Ti (×4); H to 1 Ti (×4); N to 2 Ti (×2); Cl to 1 Ti (×2)"}, "top": {"eV_against_the_top_on_the_structures_mesh": 0.0, "parting_C7–H10_Å": 1.49, "bonded": "Ti to 5 Ti; C to 1 Ti (×4); N to 1 Ti; H to 2 Ti; H to 1 Ti (×2); N to 2 Ti; Cl to 1 Ti; Cl to 2 Ti"}, "after": {"eV_against_the_top_on_the_structures_mesh": -1.15, "parting_C7–H10_Å": 2.7, "bonded": "Ti to 5 Ti; N to 1 Ti; C to 2 Ti; H to 4 Ti; C to 1 Ti (×2); H to 1 Ti (×2); N to 2 Ti; Cl to 1 Ti; Cl to 2 Ti"}}, "at_the_top": {"bonds_to_the_slab_Å": {"Ti1–Ti(l)": [2.82, 2.83, 2.85, 3.02, 3.27], "C2–Ti(l)": [2.66], "N6–Ti(l)": [2.1], "C7–Ti(l)": [2.34], "H10–Ti(l)": [1.9, 1.99], "C11–Ti(l)": [2.43], "H12–Ti(l)": [2.1], "N15–Ti(l)": [2.23, 2.25], "C16–Ti(l)": [2.56], "H18–Ti(l)": [2.09], "Cl20–Ti(l)": [2.45], "Cl21–Ti(l)": [2.46, 2.73]}, "own_bonds_Å": {"Ti1–N6": 2.24, "C2–N6": 1.47, "N6–C7": 1.43, "Ti1–N15": 2.31, "C11–N15": 1.48, "N15–C16": 1.48, "Ti1–Cl20": 2.51, "Ti1–Cl21": 2.53}, "bader_charge_e": "not given, as its basins were doubtful", "work_function_eV": {"the_layer_alone": 3.67, "with_it": 3.2}, "moment_of_the_cell_μB": 0.19, "wavenumbers_cm-1": "932i 76 83 89 135 137 148 156 166 182 190 205 214 228 237 245 257 274 291 313 321 324 343 378 433 519 532 686 864 879 1003 1015 1030 1073 1077 1088 1091 1132 1140 1183 1227 1333 1350 1351 1364 1394 1399 1425 1433 1460 1501 1535 2573 2630 2750 2844 2892 2903 2907 2922 2957 2961 2975", "structure_Å": "Ti1 0.00 0.00 3.49; C2 -1.92 -2.43 4.53; H3 -1.79 -2.54 5.62; H4 -1.08 -3.00 4.08; H5 -2.90 -2.93 4.28; N6 -1.90 -1.03 4.09; C7 -3.13 -0.37 4.39; H8 -3.88 -1.02 4.86; H9 -3.03 0.58 4.94; H10 -4.01 -0.17 3.20; C11 2.01 2.33 4.50; H12 1.38 3.01 3.83; H13 3.02 2.76 4.60; H14 1.47 2.41 5.46; N15 2.05 0.95 3.99; C16 3.14 0.28 4.71; H17 3.99 0.96 4.86; H18 3.60 -0.60 4.17; H19 2.81 -0.13 5.69; Cl20 -1.02 2.02 4.59; Cl21 1.26 -2.06 4.24; Ti(l) -2.45 -0.44 2.15; Ti(l) 2.53 -0.54 2.37; Ti(l) 0.06 0.76 0.74; Ti(l) -1.63 2.20 2.23; Ti(l) 2.07 2.10 2.07; Ti(l) -2.06 -3.37 2.04; Ti(l) -4.05 1.81 2.99; Ti(l) 1.70 -3.29 2.16"}}, "doubts": ["Some of these results are doubtful; see the notes after them."], "notes_on_the_results": {"doubts": ["Ti(N(CH3)2)2Cl2* moves distant atoms of the slab or the layer by up to 0.77 Å, so its energy may include a change of the face itself.", "Ti(N(CH3)2)2Cl2* has a moment, but r²SCAN+rVV10 would make the whole slab a magnet. So that method ran without spin, and its energy includes rev-vdW-DF2's change with spin, of -0.00 eV.", "In rev-vdW-DF2 1 of 2 starts of Ti(N(CH3)2)2Cl2* didn't stay as they were. The lowest of those became Ti(N(CH3)2)2Cl* + Cl*, 0.47 eV below the given state, which may be short-lived.", "On PET-MAD 77 of 112 starts of Ti(N(CH3)2)2Cl2* broke up, so it may split as it lands. Its state is only the lowest that stayed whole.", "H* moves distant atoms of the slab or the layer by up to 1.02 Å, so its energy may include a change of the face itself.", "The top moves distant atoms of the slab or the layer by up to 0.78 Å, so its energy may include a change of the face itself.", "The top has a moment, but r²SCAN+rVV10 would make the whole slab a magnet. So that method ran without spin, and its energy includes rev-vdW-DF2's change with spin, of -0.00 eV."]}, "run_times": ["a search for a fragment's layers with the learned potential PET-MAD (112 atoms): 2,841 s on 16 vCPUs (AMD EPYC).", "anneals by molecular dynamics, and relaxations with a learned potential, and not DFT (110 atoms): 113 s on one shared H100.", "relaxations with a learned potential, and not DFT (110 atoms): 1 s on one shared H100.", "rev-vdW-DF2 relaxation of a slab in our DFT code, 2 runs (110 atoms): 177 to 293 s each on 16 vCPUs (AMD EPYC, Intel Xeon).", "rev-vdW-DF2 single point on a slab in our DFT code, with a search for lower electronic states, 4 runs (110 to 131 atoms): 38 to 640 s each on 16 vCPUs (AMD EPYC, Intel Xeon).", "a search for a fragment's poses with the learned potential PET-MAD (131 atoms): 2,684 s on 16 vCPUs (AMD EPYC).", "a search for a step's saddles with the learned potential PET-MAD (131 atoms): 1,432 s on 16 vCPUs (Intel Xeon).", "rev-vdW-DF2 search for a saddle and its ends in our DFT code, with the learned potential PET-MAD choosing the steps (131 atoms): 21,969 s on 16 vCPUs (Intel Xeon).", "r²SCAN+rVV10 single point on a slab in our DFT code, with a search for lower electronic states, 2 runs (110 to 131 atoms): 358 to 706 s each on 16 vCPUs (Intel Xeon).", "optB88-vdW single point on a slab in our DFT code, with a search for lower electronic states (110 atoms): 175 s on 16 vCPUs (Intel Xeon).", "RPBE single point on a slab in our DFT code, with a search for lower electronic states (110 atoms): 66 s on 16 vCPUs (AMD EPYC).", "rev-vdW-DF2 single point on a slab in our DFT code, with a search for lower electronic states (131 atoms): 936 s on 32 vCPUs (Intel Xeon).", "optB88-vdW single point on a slab in our DFT code, with a search for lower electronic states (131 atoms): 327 s on 32 vCPUs (AMD EPYC).", "RPBE single point on a slab in our DFT code, with a search for lower electronic states (131 atoms): 528 s on 32 vCPUs (Intel Xeon).", "rev-vdW-DF2 force constants of an adsorbate by finite differences in our DFT code, 4 runs (131 atoms): 2,039 to 3,858 s each on 16 vCPUs (Intel Xeon)."]}